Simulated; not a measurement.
{"formula": "PtTiS4", "space_group": "C2/m", "property": "band gap under pressure", "method": {"name": "r²SCAN+rVV10, from cells of slightly less and more volume with the shape and atoms relaxed, at 0 K", "program": "dft", "known_error": "In our tests of r²SCAN on nine mostly stiff crystals without moments, the gap's dE/d ln V was on average 1.0 eV from the measured one and its dE/dP 7 meV per GPa, though a soft crystal's error per GPa can be many times that."}, "notes": ["Its molecules, chains or layers are only weakly bound to one another, so the modulus, and any slope per GPa, is rough.", "The slopes leave out spin–orbit coupling, which can change them."], "caution": "The crystal's structure or ground state is in some doubt; see the notes after the results.", "structure": {"cell": {"a": 12.703, "b": 3.473, "c": 5.854, "beta": 115.46}, "sites": [["Pt", "2a", 0, 0, 0], ["Ti", "2d", 0, 0.5, 0.5], ["S", "4i", 0.1222, 0, 0.449], ["S", "4i", 0.3803, 0, 0.0444]], "relaxed_in": "r²SCAN+rVV10", "starting_structure": "a calculated one from the Open Quantum Materials Database"}, "values": {"gap_slope_with_pressure_meV_per_GPa": -126, "gap_slope_with_log_volume_eV": 3.77, "least_direct_gap_slope_with_log_volume_eV": 3.25, "hydrostatic_bulk_modulus_GPa": 29.9}, "ground_state": {"method": "r²SCAN+rVV10", "program": "dft", "energy_above_hull_meV_per_atom": 81, "band_gap_eV": 0.44, "band_gap_with_spin_orbit_eV": 0.47, "magnetic_order": "none"}, "notes_on_the_results": {"notes": ["With 2% less and more volume (steps of 0.02 in ln V), and the shape and atoms relaxed, the pressure changes by +0.67 and −0.53 GPa, which is a bulk modulus of 29.9 GPa. Each 1% of volume changes a by 0.62%, b by 0.09% and c by 0.11%, and the angles too.", "The r²SCAN+rVV10 gap changes by −78 meV when squeezed and by +73 meV when stretched, so dE/d ln V is 3.77 eV and dE/dP is −126.0 meV per GPa.", "The least direct gap changes by −67 meV when squeezed and by +63 meV when stretched, so its dE/d ln V is 3.25 eV and its dE/dP is −108.8 meV per GPa.", "The remaining notes are on the crystal's structure and ground state.", "In r²SCAN+rVV10, a gap as narrow as this crystal's is often half the real one, or less."]}, "run_times": {"this_property": ["r²SCAN+rVV10 relaxation in a fixed cell, 9 runs (6 atoms, 384 k-points): from 6 s (3 steps) to 14 s (1 step) on 16 vCPUs, summing to 96 s.", "r²SCAN+rVV10 single point with band energies, 3 runs (6 atoms, 192 k-points, bands at 68 k-points): 8 s each on 4 vCPUs (Intel Xeon), summing to 24 s.", "Together these used 27 vCPU-minutes."]}}